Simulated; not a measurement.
{"formula": "PbBiVO5", "space_group": "P-1", "property": "orbital make-up of the electronic states", "method": {"name": "r²SCAN, with Löwdin's projections of the states", "program": "our DFT code", "known_error": "In our tests on 61 crystals, our DFT code and VASP agreed within 0.05 eV on a centre and 1 point on a share nine times in ten, but another choice of orbitals often changes a share by 10 to 60% of itself, and typically moves a centre by 0.1 eV, or by 0.3 for an early metal's d and 0.7 for a metal's p."}, "notes": ["Our DFT code projects the states on free atoms' orbitals, made orthogonal by Löwdin's method, and our own script averages over energy, so counts and shares are approximate.", "A shell's centre is the mean energy of the middle 80% of its filled states, over all its element's atoms, and its marks are the means around their 10% and 90% points. Its count includes its share of the bonds, so a formally empty shell has one too.", "What a shell has below the lowest energy that is counted, as in the 2s bands of N, O and F, is left out, so its count can be short.", "Energies are from the valence-band top, and states are counted down to −12 eV, or −17 for Pb 6s and Bi 6s. A shell may have gaps between its marks, so its centre is a mean and needn't be a level. Weight in a distant band can pull a mark far out, and the centre too.", "The shares of the highest filled and the lowest empty state are means over any states that are degenerate with them. Those within 0.3 eV can differ, since a flatter band nearby can outweigh that state.", "The rest of the states lies in shells that aren't named, such as most elements' outer s, or in no orbital, as between the atoms. Most metals' empty p shells aren't projected on, so their neighbours' counts and shares take in part of that weight.", "These states are calculated without spin–orbit coupling, which would split Bi 6p and Pb 6p.", "The remaining notes are on the crystal's structure and ground state.", "With spin–orbit coupling a gap in r²SCAN is usually too narrow, so it needn't be nearer the real one than the gap without."], "structure": {"cell": {"a": 5.877, "b": 7.129, "c": 7.181, "alpha": 105.46, "beta": 111.28, "gamma": 99.47}, "sites": [["Pb", "2i", 0.1669, 0.1127, 0.3206], ["Bi", "2i", 0.4087, 0.7442, 0.9654], ["V", "2i", 0.1766, 0.6543, 0.3661], ["O", "2i", 0.0423, 0.4007, 0.2025], ["O", "2i", 0.0551, 0.2327, 0.6383], ["O", "2i", 0.2588, -0.0057, 0.9587], ["O", "2i", 0.3652, 0.6764, 0.622], ["O", "2i", 0.3717, 0.792, 0.2889]], "relaxed_in": "r²SCAN", "starting_structure": "a calculated one from the Materials Project"}, "values": {"filled_shells": {"Pb 6s": {"electrons_per_atom": 1.9, "centre_eV": -5.15, "lower_mark_eV": -6.8, "upper_mark_eV": -0.4}, "Pb 6p": {"electrons_per_atom": 0.8, "centre_eV": -3.14, "lower_mark_eV": -4.4, "upper_mark_eV": -1.2}, "Bi 6s": {"electrons_per_atom": 1.7, "centre_eV": -8.05, "lower_mark_eV": -9.7, "upper_mark_eV": -1.0}, "Bi 6p": {"electrons_per_atom": 1.3, "centre_eV": -3.41, "lower_mark_eV": -4.7, "upper_mark_eV": -0.9}, "V 3d": {"electrons_per_atom": 3.0, "centre_eV": -3.42, "lower_mark_eV": -4.7, "upper_mark_eV": -1.9}, "O 2p": {"electrons_per_atom": 4.9, "centre_eV": -2.46, "lower_mark_eV": -4.6, "upper_mark_eV": -0.9}}, "shares_within_0.3_eV_of_the_valence_band_top_percent": {"O 2p": 69, "Pb 6s": 13, "Bi 6s": 7, "Bi 6p": 5, "V 3d": 3, "Pb 6p": 1, "the rest": 2}, "shares_within_0.3_eV_of_the_conduction_band_bottom_percent": {"V 3d": 63, "O 2p": 18, "Bi 6p": 9, "Pb 6p": 6, "the rest": 4}, "shares_of_the_highest_filled_state_percent": {"O 2p": 69, "Pb 6s": 16, "Bi 6s": 7, "Bi 6p": 3, "V 3d": 2, "Pb 6p": 1, "the rest": 2}, "shares_of_the_lowest_empty_state_percent": {"V 3d": 65, "O 2p": 14, "Bi 6p": 12, "Pb 6p": 4, "the rest": 3}}, "ground_state": {"method": "r²SCAN", "program": "our DFT code", "energy_above_hull_meV_per_atom": 0, "magnetic_order": "none"}, "notes_on_the_results": {"notes": ["The remaining notes are on the crystal's structure and ground state.", "Without spin–orbit coupling, a wide gap in r²SCAN of an oxide of Bi is typically within about 10% of the measured edge of absorption."]}, "run_times": {"this_property": ["Our DFT code, r²SCAN single point with density of states (16 atoms, 80 k-points, 891-point k-mesh for the density of states): 68 s on 16 vCPUs (AMD EPYC)."]}}